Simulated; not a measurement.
{"property": "core-level binding energies and their shifts (XPS)", "surface": "α-cristobalite SiO₂(101) with 4.9 single silanols per nm²", "species": "NH (imidogen), after a reaction on the surface. It has become NH2 (with H from the slab, bonded to the surface's O). Within the slab 1 O–H bond opened.", "structure_from": "r²SCAN+rVV10 in our DFT code relaxed it, after a search with a learned potential. That search was for the whole adsorbate and met this product on the way, so other products may lie lower, and the barrier to it wasn't calculated. In that functional it lies at -1.95 eV from the clean slab and the free adsorbate.", "series": ["Core levels of the products of the adsorption of NHx on α-cristobalite SiO₂(101) with 4.9 single silanols per nm², changing the number of H", "Core levels of the products of the adsorption of NH on hydroxylated crystalline oxides, changing the oxide", "Core levels of the products of the adsorption of NH on hydroxylated SiO₂, changing its form and face", "Core levels of the products of the adsorption of NH on the metals, nitrides and oxides that meet in selective deposition, changing the surface"], "slab": "The slab was cut from the bulk crystal, with two sheets of tetrahedra. Its lowest layers are held at the bulk's places, and their cut bonds are capped with H. Its top was annealed with the learned potential PET-MAD-S 1.6, and r²SCAN+rVV10 then chose among several forms. Here its cell has 64 O, 32 Si, 17 H and N in all, on 1.63 nm², which makes 0.61 of the added species per nm².", "definition": "A binding energy is the energy that takes one electron out of that atom's core shell, with the other electrons relaxed and the nuclei held, as in the main line of an X-ray photoelectron spectrum (XPS). It counts from the clean face's vacuum level, with the substrate's own lines held where they are on the clean face, as spectra are aligned in practice. A measured spectrum counts from the sample's Fermi level, and so lies several eV lower, so it's the distances between the lines here, the substrate's included, that compare with one. A shift is this line less the other, so that a positive one is a higher binding energy. Its initial-state part is the change in the depth of the shell's Kohn–Sham level without a hole, and its final-state part is the rest, which is negative where the hole is better screened. Satellites, multiplets and vibrations are left out.", "method": "Plane-wave PAW DFT in VASP 6.6.1, in r²SCAN, HSE06 and PBEsol, all on that one structure, with a cutoff of 450 eV, real-space projectors, Gaussian smearing of 0.05 eV, the Γ point, and the Coulomb kernel cut off across the vacuum. The PAW files are O, Si_GW, H and N_GW. Each energy is the difference of two self-consistent total energies, with and without the hole (ΔSCF). The hole is spherical and has no spin, and the rest of the core is frozen. The runs have no spin. The electron leaves the slab. Our own classical correction turns the thin slab, with a hole in every cell, into a thick solid with one hole. It treats the hole as a charge in a layered dielectric (after Komsa and Pasquarello, Phys. Rev. Lett. 110, 095505, 2013), whose permittivity is the slab's own answer to a field in r²SCAN. With a hole the bands' fillings are held, with few or no empty bands, so VASP's warnings of too few bands and of their order are expected. The energy is minimised until a step gains under 3 meV, or for at most 16 steps (twice, if those still gain over 30), in PBEsol from the ground state's orbitals, and then in each other functional from the last one's. That aims at the state which grows out of the ground state, though where the hole pulls an empty level down, electrons can drift into it. Charges are Bader's, from critic2, and count the hole's own. They're only a rough guide to a shift, since a hole makes its atom's basin swell, and the border between two atoms of one element moves easily. So a species' gain of Bader electrons overstates what the hole draws from the slab, most of all where its atom is bonded to the surface. A bond here is a distance within about 0.4 Å of the sum of two covalent radii.", "scale": "The calculation gives only differences, so each functional is made to match one measured line of each element, which no shift depends on: N 1s at 405.52 eV in NH3 gas (as given by Jana and Herbert, 2023); O 1s at 539.9 eV in H2O gas (as given by Ozaki et al., 2016); Si 2p3/2 at 107.1 eV in SiH4 gas (our estimate from the 107.3 eV that Ozaki et al., 2016 give for Si 2p, which we take for the doublet's centre).", "known_errors": "Our lab check was on OH, water and small molecules on oxides, half of them on TiO₂. r²SCAN missed 14 measured shifts between two lines of one element in one sample by 0.30 eV on average, or 11% of their mean size (HSE06 by 0.31 eV and PBEsol by 0.29 eV), and by 1.1 at most, and had the right sign in 14 of the 14 of 0.2 eV or more. It missed 4 distances between lines of unlike elements by 0.34 eV on average, or 0.16% (HSE06 by 0.26 eV and PBEsol by 0.53 eV), and by 0.5 at most. That met our own marks. It had no case like this one, with such a species on this sort of substrate, so these values' errors may be larger. On the molecules by which we chose the PAW files, r²SCAN's shifts differed on average from those of all-electron PySCF, whose whole core relaxes, by 0.04 eV for N (1%; 8 molecules; 0.02 eV in the final-state part alone), 0.03 eV for O (2%; 8 molecules; 0.05 eV in the final-state part alone) and 0.18 eV for Si (7%; 6 molecules; 0.11 eV in the final-state part alone). In tests on a few insulators and semiconductors, a line moved by 0.03 eV on average and 0.16 at most with the holes twice as far apart, at the same coverage (21 holes, in PBEsol); by 0.03 eV on average and 0.10 at most with a thicker slab (9 holes, in PBEsol); by 0.01 eV on average and 0.08 at most with a finer k-mesh (15 holes, in PBEsol); by 0.03 eV on average and 0.13 at most with a cutoff of 600 eV and exact projectors (9 holes, in r²SCAN). Between our thin slabs of one compound, the distance of the substrate's own lines from each other varies by up to about 0.4 eV (0.7 in SrTiO₃). No shift of a surface species from a free molecule was checked against measurements, and such a one also has the error of the face's vacuum level. The lines are for this coverage, and include the field of the species in the other cells. In three PBEsol tests outside metals, a quarter of the coverage moved a line by 0.14 to 0.37 eV, or 14 to 27% of the species' change to the vacuum level. A line also depends on its structure: bonds 0.02 Å shorter moved one molecule's Hf 4f by 0.22 eV.", "substrate": {"about": "Its own lines are of a hole on one atom near the clean slab's middle, which is only 4 Å under its outermost atoms, moved by their initial-state shifts to the mean of that element's atoms there.", "binding_energy_eV": {"Si 2p3/2": {"r²SCAN": 108.64, "HSE06": 108.69, "PBEsol": 108.4}, "O 1s": {"r²SCAN": 537.97, "HSE06": 537.95, "PBEsol": 537.94}}, "electronic_permittivity_in_the_slab's_middle_in_r²SCAN": 2.2, "change_of_the_vacuum_level_from_the_clean_face's_in_r²SCAN_eV": -0.18}, "lines": [{"line": "N 1s", "atom": "N1", "which_is": "N in NH2, bonded to 2 H, and to O of the surface", "atoms_like_it_with_itself": 1, "bond_lengths_ang": {"H": [1.02, 1.02], "surface O": [1.44]}, "hydrogen_bonds": ["accepted from O, 1.76 Å from the H", "donated to O, 2.04 Å from the H"], "height_over_the_clean_face's_outermost_heavy_atom_ang": 0.4, "binding_energy_eV": {"r²SCAN": 406.85, "HSE06": 406.94, "PBEsol": 406.8}, "shifts": [{"from": "free NH3's N bonded to 3 H", "eV": {"r²SCAN": 1.33, "HSE06": 1.42, "PBEsol": 1.28}, "initial-state_part_in_r²SCAN_eV": 3.03, "final-state_part_in_r²SCAN_eV": -1.7}], "in_r²SCAN": {"bader_charge_without_and_with_the_hole_e": [-0.65, -0.78], "species'_gain_of_bader_electrons_with_the_hole": 0.58, "correction_for_the_hole's_images_already_included_eV": 2.07}}, {"line": "O 1s", "atom": "O2", "which_is": "surface O bonded to Si, and to N of the species", "atoms_like_it_with_itself": 1, "bond_lengths_ang": {"Si": [1.64], "species N": [1.44]}, "height_over_the_clean_face's_outermost_heavy_atom_ang": -0.1, "binding_energy_eV": {"r²SCAN": 538.79, "HSE06": 538.8, "PBEsol": 538.86}, "shifts": [{"from": "the substrate's own line", "eV": {"r²SCAN": 0.82, "HSE06": 0.85, "PBEsol": 0.92}, "initial-state_part_in_r²SCAN_eV": 0.74, "final-state_part_in_r²SCAN_eV": 0.08}], "in_r²SCAN": {"bader_charge_without_and_with_the_hole_e": [-1.03, -0.57], "correction_for_the_hole's_images_already_included_eV": 2.02}}], "agreement_of_the_functionals": {"shifts_whose_sign_they_agree_on": 2, "shifts_whose_sign_they_disagree_on": 0, "their_mean_span": "0.12 eV, or 11% of the shifts' mean size"}, "clean_face's_top_atoms'_binding_energies_in_r²SCAN_eV": ["O bonded to H and Si, 0.3 Å deep: 538.52", "O bonded to 2 Si, 1.3 Å deep: 538.13", "O bonded to 2 Si, 1.9 Å deep: 538.04", "O bonded to 2 Si, 2.9 Å deep: 537.98"], "structure": {"about": "In Å, with z along the outward normal. The atoms with lines are numbered, and the rest of the species and the slab's nearest atoms follow.", "cell_ang": [[12.857, 0.0, 0.0], [-2.052, 12.692, 0.0], [0.0, 0.0, 20.0]], "atoms": ["N1 0.00 0.00 0.00", "O2 -0.76 -1.08 -0.57", "H -0.24 -0.09 0.98", "H 0.99 -0.27 -0.06", "Si -0.64 -1.54 -2.14", "H -0.49 1.66 -0.31", "O 2.98 -0.57 -0.41", "H 3.24 -1.49 -0.32", "O -2.12 -1.98 -2.60", "O 0.25 -2.88 -2.27", "O 0.00 -0.39 -3.06", "O 2.03 1.07 -2.18", "O -0.84 2.59 -0.42", "Si 3.31 0.16 -1.83", "Si 0.80 1.01 -3.24", "O -3.41 0.25 -2.33", "Si -3.59 -1.31 -2.72"]}, "run_times": ["the ground state of a slab in VASP, in PBEsol and then r²SCAN and then HSE06, with its answer to a field (114 atoms): 1,175 s on 16 vCPUs (AMD EPYC).", "a core hole of a slab in VASP, in PBEsol and then r²SCAN and then HSE06, 2 runs (114 atoms): 612 to 872 s each on 16 vCPUs (AMD EPYC, Intel Xeon)."]}